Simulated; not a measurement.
{"formula": "C16H10AuN6NaS6", "space_group": "P2_1/c", "property": "band gap under pressure", "method": {"name": "r²SCAN+rVV10, from cells of slightly less and more volume with the shape and atoms relaxed, at 0 K", "program": "dft", "known_error": "In our tests of r²SCAN on nine mostly stiff crystals without moments, the gap's dE/d ln V was on average 1.0 eV from the measured one and its dE/dP 7 meV per GPa, though a soft crystal's error per GPa can be many times that."}, "notes": ["The slopes leave out spin–orbit coupling, which can change them.", "The remaining notes are on the crystal's structure and ground state.", "The gap in r²SCAN+rVV10 is typically 20 to 30% too narrow, by our tests."], "caution": "Some of these results are doubtful; see the notes after them.", "structure": {"cell": {"a": 12.93, "b": 10.152, "c": 8.296, "beta": 104.72}, "sites": [["Na", "2a", 0, 0, 0], ["Au", "2d", 0.5, 0, 0.5], ["C", "4e", 0.1082, 0.0677, 0.6538], ["C", "4e", 0.1102, 0.1904, 0.5681], ["C", "4e", 0.1915, 0.5235, 0.1658], ["C", "4e", 0.1949, 0.2212, 0.4979], ["C", "4e", 0.2758, 0.5552, 0.5819], ["C", "4e", 0.274, 0.0075, 0.5939], ["C", "4e", 0.2766, 0.1314, 0.5116], ["C", "4e", 0.3827, 0.5445, 0.5605], ["N", "4e", 0.022, 0.0558, 0.7165], ["N", "4e", 0.0253, 0.2327, 0.0673], ["N", "4e", 0.1891, 0.561, 0.5947], ["H", "4e", 0.1903, 0.6174, 0.2274], ["H", "4e", 0.197, 0.1849, 0.937], ["H", "4e", 0.3856, 0.5858, 0.4398], ["H", "4e", 0.406, 0.0593, 0.0663], ["H", "4e", 0.4387, 0.5984, 0.6593], ["S", "4e", 0.0482, 0.6885, 0.8345], ["S", "4e", 0.3736, 0.6106, 0.1031], ["S", "4e", 0.3827, 0.1751, 0.4272]], "relaxed_in": "r²SCAN+rVV10", "starting_structure": "a measured one from the Crystallography Open Database"}, "values": {"gap_slope_with_pressure_meV_per_GPa": -62.9, "gap_slope_with_log_volume_eV": 0.78, "least_direct_gap_slope_with_log_volume_eV": 0.78, "hydrostatic_bulk_modulus_GPa": 12.4}, "ground_state": {"method": "r²SCAN+rVV10", "program": "dft", "energy_above_hull_meV_per_atom": 224, "band_gap_eV": 1.58, "band_gap_with_spin_orbit_eV": 1.58, "magnetic_order": "none"}, "notes_on_the_results": {"notes": ["With 2% less and more volume (steps of 0.02 in ln V), and the shape and atoms relaxed, the pressure changes by +0.27 and −0.23 GPa, which is a bulk modulus of 12.4 GPa. Each 1% of volume changes a by 0.28%, b by 0.15% and c by 0.38%, and the angles too.", "The r²SCAN+rVV10 gap changes by −16 meV when squeezed and by +15 meV when stretched, so dE/d ln V is 0.78 eV and dE/dP is −62.9 meV per GPa.", "The gap stays direct, so the least direct gap has nearly the same slope.", "A slope of under 1 eV in the volume is within the method's error, so even its sign is unsure."]}, "run_times": {"this_property": ["r²SCAN+rVV10 relaxation in a fixed cell, 7 runs (80 atoms, 40 k-points): from 53 s (5 steps) to 3.4 min (8 steps) on 16 vCPUs (Intel Xeon), summing to 13 min.", "r²SCAN+rVV10 single point with band energies, 3 runs (80 atoms, 12 k-points, bands at 22 k-points): 23 to 28 s each on 16 vCPUs (Intel Xeon), summing to 79 s.", "Together these used 3.8 vCPU-hours."]}}